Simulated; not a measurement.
{"formula": "PaPuO4", "space_group": "I4_1/amd", "property": "magnetic ground state among collinear orders", "method": {"name": "r²SCAN", "program": "dft", "known_error": "On compounds of Ce, Yb and the actinides in our tests, it told rightly whether a magnet has a net moment or is an antiferromagnet in 29 of 41, and gave moments to 30 of 43 that have no magnetic order."}, "notes": ["The moments are spins alone, and a site's is that within a sphere whose radius is about 0.4 of its atom's shortest bond.", "The values with spin–orbit coupling rest on a further run, with no atom moved and the spins started along c. All the others leave it out. A small change in an actinide's spin doesn't show that the coupling matters little.", "Few compounds of Pa have been made, so a missing competing phase is likelier than usual.", "A partly filled 5f shell has several states in r²SCAN, and a calculation can end in one that is up to 0.1 eV per atom above the lowest, with another gap and another ranking of the magnetic orders.", "The moments on plutonium are the spins alone, without the orbital moment, which opposes the spin and is usually as large or larger. The real moments on plutonium, and their order, may be quite different, or they may vanish. With five 5f electrons plutonium's real moment is about 1 μB at most, and with six it is zero, so a larger spin here doesn't mean a larger real moment.", "r²SCAN puts the filled 5f levels of plutonium too high and the empty ones too low, so the real gap may be much wider than r²SCAN's, as it was by 1.5 to 2 eV in our tests of three dioxides.", "The ground state's two gaps alone don't show whether spin–orbit coupling has inverted the bands."], "caution": "Some of these results are doubtful; see the notes after them.", "structure": {"origin_choice": 2, "cell": {"a": 5.456, "c": 10.846}, "sites": [["Pa", "4a", 0, 0.75, 0.125], ["Pu", "4b", 0, 0.25, 0.375], ["O", "16f", 0.2352, 0, 0]], "relaxed_in": "r²SCAN", "starting_structure": "a calculated one from the Materials Project"}, "values": {"magnetic_order": "ferromagnetic", "kind_of_order_is_decided_in_this_method": false, "net_moment_μB_per_formula_unit": 5.0, "magnetisation_T": 0.72, "site_moments_μB": {"Pa": 0.17, "Pu": 4.3}, "with_spin_orbit": {"sizes_of_spin_moments_μB": {"Pa": 0.17, "Pu": 4.1}, "net_spin_moment_μB_per_formula_unit": 4.8}, "without_it_on_the_same_k_points": {"sizes_of_spin_moments_μB": {"Pa": 0.17, "Pu": 4.3}, "net_spin_moment_μB_per_formula_unit": 5.0}, "list_of_orders_from_another_structure_or_filling": [{"order": "spins opposed in half of the Pu–Pu pairs at 3.84 Å and all at 5.46 Å", "energy_meV_per_magnetic_atom": -35}, {"order": "spins opposed in half of the Pu–Pu pairs at 3.84 Å and none at 5.46 Å", "energy_meV_per_magnetic_atom": -26}, {"order": "spins opposed in 1/4 of the Pu–Pu pairs at 3.84 Å and half at 5.46 Å", "energy_meV_per_magnetic_atom": -22}, {"order": "spins opposed in 3/4 of the Pu–Pu pairs at 3.84 Å and half at 5.46 Å", "energy_meV_per_magnetic_atom": -20}, {"order": "parallel spins", "energy_meV_per_magnetic_atom": 0}, {"order": "spins opposed in all of the Pu–Pu pairs at 3.84 Å and none at 5.46 Å", "energy_meV_per_magnetic_atom": 98}]}, "ground_state": {"method": "r²SCAN", "program": "dft", "energy_above_hull_meV_per_atom": 0}, "notes_on_the_results": {"notes": ["By their coarse meshes of k-points, the list's energies can be several meV off.", "The magnetic order is undecided, since an order that lay near or below parallel spins in rougher runs has no final run on this structure. The values are for the lowest that has one.", "This is the lowest state found from six collinear starts. The list's distances and energies, per Pu, are from rougher runs with fewer k-points, on the structure to which parallel spins first relaxed. With the two compared states relaxed and with the full k-points, the best other state lies 2.6 meV per Pu higher.", "Parallel spins gain 41 meV per Pu by a distortion that changes the crystal's symmetry, to which an opposed order led. Much of that gain may come from another filling of the f orbitals, and not from the atoms' moves.", "A distortion to a lower symmetry strains the crystal by up to 0.2% and shifts atoms by up to 0.02 Å, which is averaged out in the structure that is given.", "Another order, which lay 20 meV per Pu below parallel spins in the rougher runs, has no final run on this state's structure. So their lead may be smaller.", "The list is from before parallel spins gained 41 meV per Pu, so its differences hold much of that gain, and aren't couplings of the spins."]}}